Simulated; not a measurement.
{"formula": "RbCa(CO3)F", "space_group": "P-6m2", "property": "band gap", "method": {"name": "HSE06, without phonons or spin–orbit coupling, but for the values that name the coupling", "program": "dft"}, "structure": {"cell": {"a": 5.136, "c": 4.582}, "sites": [["Rb", "1a", 0, 0, 0], ["Ca", "1d", "1/3", "2/3", 0.5], ["C", "1f", "2/3", "1/3", 0.5], ["O", "3k", 0.811, 0.189, 0.5], ["F", "1c", "1/3", "2/3", 0]], "relaxed_in": "r²SCAN", "starting_structure": "a calculated one from the Alexandria database"}, "values": {"band_gap_eV": 6.15, "gap_type": "direct", "valence_top_at": "Γ", "conduction_bottom_at": "Γ", "least_direct_gap_eV": 6.15, "band_gap_with_spin_orbit_eV": 6.15}, "ground_state": {"method": "r²SCAN", "program": "dft", "energy_above_hull_meV_per_atom": 22, "band_gap_eV": 4.97, "magnetic_order": "none"}, "notes_on_the_results": {"notes": ["The valence bands are as high at A, to within 0.01 eV.", "Spin–orbit coupling doesn't change the gap in r²SCAN on this structure, and so is taken not to change HSE06's.", "The remaining notes are on the crystal's structure and ground state.", "The crystal lies 22 meV per atom above another structure of this formula, a measured one (COD 4107200) in space group P-62m."], "on_the_method": {"known_error": "In our tests on 19 crystals other than halides to which it gave over 6 eV, HSE06 missed the measured gap, mostly an edge of absorption, by 0.65 eV on average, and was usually too narrow."}}, "run_times": {"this_property": ["HSE06 single point (7 atoms, 4×4×4 k-mesh): 8 s on 16 vCPUs (Intel Xeon).", "r²SCAN+SOC single point with band energies (7 atoms, 5×5×5 k-mesh, with a search for the band edges over many further k-points): 9 s on 16 vCPUs (Intel Xeon).", "Together these used 4.5 vCPU-minutes.", "Of these, the runs added for a study of the band edges with spin–orbit coupling (methods run: r²SCAN+SOC) used 2.4 vCPU-minutes.", "A calculation may also rest on runs that weren't added for it."]}}